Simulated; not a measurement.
{"subject": "A step of wet etching: the Si–Si bond of SiH₂–SiH₂ in the ring SiH₂(SiH₂)₄, attacked in water by F⁻, with 3 further water molecules", "context": "The cluster is a free molecule that stands for one site of amorphous silicon, with no lattice to hold it. The etchant is met in ammonium fluoride and buffered HF. Clusters and etchants are crossed systematically, so this needn't be a workable etch, and one step's rate isn't a film's etch rate.", "cluster_smiles": "[SiH2]1[SiH2][SiH2:1][SiH2:2][SiH2]1", "etchant_smiles": "[F-:3]", "numbered_atoms": "1 is the centre, 2 leaves it, and 3 or an atom like it attacks. Protons on N, O, S and halogens are free to move, so the names are of the starting forms.", "total_charge": -1, "method": {"search": "A learned potential (OrbMol-v2), with a correction for the solvent that we fitted to DFT, searched at random for the complexes, intermediates and saddles, with protons passing directly or by way of the other molecules. It kept only paths on which the named etchant breaks the named bond, though a water may bind the centre too, and which leave the cluster's other bonds whole. So an attack by another of the molecules, on another bond or on a capping group may be faster. Most of that search ran on a quicker network that we taught to copy the potential, which then refined the lowest. All structures are closed shells, so no path by way of radicals, or of the solid's own electrons and holes, was searched.", "structures_and_vibrations": "B3LYP-D4 in PySCF, in a C-PCM continuum of water with SMD's radii (but at least 2 Å for metals), then converged the lowest candidates, followed each saddle downhill to both its ends by relaxations in short steps, and gave the vibrations, by differences of its forces. Its basis is def2-SVP on H to F, and def2-TZVP on heavier atoms without the main groups' f functions, with diffuse functions on N, chalcogens and halogens. Every structure, vibration and energy here is from DFT or beyond. ", "energies": "Final energies are single points by PySCF, in the def2-TZVPD basis with density fitting, in SMD's continuum of water at 25 °C, with SMD18's radii for Br and I and at least 2 Å for each metal. Elements past Kr have def2's scalar-relativistic core potentials, and there is no other relativity, no spin–orbit coupling and no counterpoise correction. The second continuum is C-PCM, with 1.2 times the van der Waals radii (1.32 Å for H, and at least 2.4 Å for metals) and no surface tensions. The values in a vacuum are on the same structures. There most ions with two or more negative charges don't bind their last electrons, which only the basis holds in. CCSD(T) is a composite estimate of its basis limit in a vacuum, with ωB97M-V's solvation energy added: Hartree–Fock in quadruple zeta, MP2's correlation extrapolated from triple and quadruple zeta (both by PySCF), and Psi4's DLPNO-CCSD(T) less its local MP2 in triple zeta, with its normal cut-offs, but for a tight one on pairs and looser ones on triples. The bases are jun-cc-pV(n+d)Z for H, B to F and Al to Cl, cc-pwCVnZ for the d block, and aug-cc-pwCVnZ less its highest diffuse shell for the heavier p block, with core potentials from Cu on. The d block's outer cores and the heavier p block's d shells are correlated, and other cores are frozen. On 14 small reactions of ours, the local approximation was 0.014 eV (0.6% of their mean size) from canonical CCSD(T) on average, and at most 0.04 eV (3%), and bound every complex a little too weakly.", "charges_and_bond_orders": "Charges, Wiberg's bond orders (both in intrinsic atomic orbitals) and frontier levels are ωB97M-V's in SMD. Atoms are numbered by their lines in that point's own structure, and angles are in degrees.", "free_energies": "A free energy adds to each method's energy the zero-point and thermal terms of a rigid rotor and harmonic oscillator, with Grimme's free-rotor entropy for soft modes, at 1 mol/L. Each state is the lowest arrangement that was found for it, with no symmetry number or entropy of conformers, so values are for one bond. Changes of conformer and of hydrogen bonds, the moves of protons away from an intermediate's centre or within the reactants' and products' complexes, and a metal's uptake of water are all taken to be fast.", "barriers_and_rates": "The barrier is the largest rise in free energy along the path, from the separate reactants, their complex, or any intermediate that is reached before that rise's top. B3LYP-D4, with estimated thermal terms, judges which minima off the path are so reached. But where such a minimum seemed deep enough to raise the barrier, and its way in lay within about 30 kJ/mol of that top, ωB97M-V at 25 °C settles it for all methods. Every method's barrier is along the path that is lowest by ωB97M-V, which needn't be its own lowest. Rates are Eyring's, with no tunnelling or recrossing. The continuum is that of pure water at 25 °C at every temperature, which is a rough stand-in for a hot or concentrated bath, and its own entropy is counted in the energy. Bringing molecules together costs a gas's entropy here, so a barrier from the separate reactants probably grows too fast with temperature, by roughly 15 kJ/mol in 100 K, and these rates give no reliable activation energy."}, "known_errors": "These calculations missed their check against measurements, in every method. On 31 measured rates of molecules in water, ωB97M-V's barriers are 13 kJ/mol (17%) off on average, which is over a hundredfold in rate. It orders 49 of 53 clearly different pairs of molecules' rates rightly, but its differences are about as far off as the measured ones are large. Against 19 etch rates of Si, Ge and their compounds, each taken as one site's barrier, it's 27 kJ/mol (30%) off, and orders only 16 of 21 clear pairs rightly, so it doesn't predict selectivities. Its 22 activation energies are 30 kJ/mol (51%) too low on average. No molecule tested an oxidation, fluoride's attack on Si, or any bond of Si or Ge but Si–O, and nothing tested HfO₂, ZrO₂, a low-k film or any III–V compound but AlN. For Si–Si and Si–H bonds, ωB97M-V's barriers are 4 kJ/mol (5%) off on average against five etch rates of silicon, in baths with no oxidant. In our own tests, three new searches in place of the one, with an earlier and less thorough way of following them up, moved 102 barriers by 4 kJ/mol (6%) on average, 13 of them by over 10, and by at most 26. Converging and vibrating the structures again in a triple-zeta basis on every atom moved 21 smaller cases' barriers by 1.2 kJ/mol (1.4%) on average, and by at most 4. The forces leave out the grid's response. Adding it, on a finer grid, moved 34 structures' free energies by 0.3 kJ/mol on average (0.4% of a typical barrier), and by at most 3.", "separate_reactants": {"about": "The zero of every level is the cluster alone at 1 mol/L, and the etchant together with its waters at 1 mol/L, each in the continuum.", "cluster": {"centre": "Si3", "centre's_charge": 0.21, "centre's_neighbours": [{"atoms": "Si3–Si4", "group": "SiH₂(Si), which leaves", "length_ang": 2.362, "bond_order": 1.0, "charge": 0.22}, {"atoms": "Si3–Si2", "group": "SiH₂(Si)", "length_ang": 2.353, "bond_order": 1.0, "charge": 0.22, "angle_from_the_leaving_atom": 105}, {"atoms": "Si3–H10", "group": "H", "length_ang": 1.488, "bond_order": 0.96, "charge": -0.1, "angle_from_the_leaving_atom": 113}, {"atoms": "Si3–H11", "group": "H", "length_ang": 1.489, "bond_order": 0.96, "charge": -0.11, "angle_from_the_leaving_atom": 109}], "highest_filled_eV": -9.359, "lowest_empty_eV": 0.738}, "etchant_with_its_waters": {"molecules": "F⁻ + 3 H₂O", "highest_filled_eV": -11.043, "imaginary_modes_counted_as_real_per_cm": ["44i"]}}, "mechanism": "associative: the centre takes a new group, and the bond breaks afterwards", "lowest_path_found": [{"point": "the reactants' complex", "molecules": "Si₅H₁₀ + F⁻ + 3 H₂O", "free_energy_at_25_C_kJ_per_mol": {"ωB97M-V": 15.1, "PBE0-D3(BJ)": 25.1, "r²SCAN-D4": 17.3, "LC-ωPBE-D3(BJ)": 20.6, "CCSD(T)": 21.5, "ωB97M-V in C-PCM": 21.4}, "energy_without_thermal_terms_by_ωB97M-V_kJ_per_mol": -44.2, "centre": "Si3", "centre's_charge": 0.22, "centre's_neighbours": [{"atoms": "Si3–Si4", "group": "SiH₂(Si), which leaves", "length_ang": 2.352, "bond_order": 1.0, "charge": 0.23}, {"atoms": "Si3–Si2", "group": "SiH₂(Si)", "length_ang": 2.352, "bond_order": 1.0, "charge": 0.23, "angle_from_the_leaving_atom": 108}, {"atoms": "Si3–H14", "group": "H", "length_ang": 1.49, "bond_order": 0.96, "charge": -0.12, "angle_from_the_leaving_atom": 111}, {"atoms": "Si3–H15", "group": "H", "length_ang": 1.493, "bond_order": 0.95, "charge": -0.12, "angle_from_the_leaving_atom": 110}], "imaginary_modes_counted_as_real_per_cm": ["43i"]}, {"point": "saddle 1", "what": "Between the two ends of its descents, Si3–F6 forms.", "unstable_mode_per_cm": "97i", "that_mode_mostly_changes": ["Si3–F6"], "free_energy_at_25_C_kJ_per_mol": {"ωB97M-V": 55.0, "PBE0-D3(BJ)": 60.1, "r²SCAN-D4": 54.5, "LC-ωPBE-D3(BJ)": 65.5, "CCSD(T)": 63.8, "ωB97M-V in C-PCM": 51.8}, "energy_without_thermal_terms_by_ωB97M-V_kJ_per_mol": -11.3, "centre": "Si3", "centre's_charge": 0.4, "centre's_neighbours": [{"atoms": "Si3–Si4", "group": "SiH₂(Si), which leaves", "length_ang": 2.349, "bond_order": 0.98, "charge": 0.19}, {"atoms": "Si3–Si2", "group": "SiH₂(Si)", "length_ang": 2.421, "bond_order": 0.88, "charge": 0.11, "angle_from_the_leaving_atom": 93}, {"atoms": "Si3–F6", "group": "F", "length_ang": 2.155, "bond_order": 0.17, "charge": -0.68, "hydrogen_bonds_accepted": 2, "angle_from_the_leaving_atom": 88}, {"atoms": "Si3–H14", "group": "H", "length_ang": 1.485, "bond_order": 0.93, "charge": -0.14, "angle_from_the_leaving_atom": 121}, {"atoms": "Si3–H15", "group": "H", "length_ang": 1.486, "bond_order": 0.93, "charge": -0.15, "angle_from_the_leaving_atom": 117}]}, {"point": "intermediate 1", "what": "an adduct", "molecules": "Si₅H₁₀F⁻ + 3 H₂O", "free_energy_at_25_C_kJ_per_mol": {"ωB97M-V": 46.3, "PBE0-D3(BJ)": 55.6, "r²SCAN-D4": 49.3, "LC-ωPBE-D3(BJ)": 58.2, "CCSD(T)": 55.5, "ωB97M-V in C-PCM": 47.2}, "energy_without_thermal_terms_by_ωB97M-V_kJ_per_mol": -19.4, "centre": "Si3", "centre's_charge": 0.39, "centre's_neighbours": [{"atoms": "Si3–Si4", "group": "SiH₂(Si), which leaves", "length_ang": 2.349, "bond_order": 0.98, "charge": 0.2}, {"atoms": "Si3–Si2", "group": "SiH₂(Si)", "length_ang": 2.344, "bond_order": 0.98, "charge": 0.2, "angle_from_the_leaving_atom": 111}, {"atoms": "Si3–F6", "group": "F", "length_ang": 1.993, "bond_order": 0.22, "charge": -0.67, "hydrogen_bonds_accepted": 2, "angle_from_the_leaving_atom": 90}, {"atoms": "Si3–H14", "group": "H", "length_ang": 1.56, "bond_order": 0.79, "charge": -0.26, "angle_from_the_leaving_atom": 90}, {"atoms": "Si3–H15", "group": "H", "length_ang": 1.489, "bond_order": 0.92, "charge": -0.14, "angle_from_the_leaving_atom": 124}]}, {"point": "held point 1", "what": "No lower saddle was found for this part, in which Si3–Si4 breaks. In its place this is the structure relaxed with Si3–Si4 held apart, from which DFT falls to the bonded side when it's let go.", "force_left_on_that_bond_eV_per_ang": 0.13, "free_energy_at_25_C_kJ_per_mol": {"ωB97M-V": 67.0, "PBE0-D3(BJ)": 78.8, "r²SCAN-D4": 75.1, "LC-ωPBE-D3(BJ)": 93.1, "CCSD(T)": 76.0, "ωB97M-V in C-PCM": 64.8}, "energy_without_thermal_terms_by_ωB97M-V_kJ_per_mol": 11.7, "note": "By ωB97M-V, with the thermal terms, it lies under a neighbouring minimum, and so is no barrier from that side.", "centre": "Si3", "centre's_charge": 0.89, "centre's_neighbours": [{"atoms": "Si3–Si4", "group": "SiH₂(Si), which leaves", "length_ang": 3.816, "bond_order": 0.07, "charge": -0.34}, {"atoms": "Si3–Si2", "group": "SiH₂(Si)", "length_ang": 2.355, "bond_order": 0.97, "charge": 0.16, "angle_from_the_leaving_atom": 78}, {"atoms": "Si3–F6", "group": "F", "length_ang": 1.653, "bond_order": 0.58, "charge": -0.61, "hydrogen_bonds_accepted": 0, "angle_from_the_leaving_atom": 169}, {"atoms": "Si3–H14", "group": "H", "length_ang": 1.482, "bond_order": 0.92, "charge": -0.16, "angle_from_the_leaving_atom": 65}, {"atoms": "Si3–H15", "group": "H", "length_ang": 1.481, "bond_order": 0.92, "charge": -0.16, "angle_from_the_leaving_atom": 81}]}, {"point": "intermediate 2", "what": "an intermediate with the bond broken and a new group on the centre", "molecules": "Si₅H₁₀F⁻ + 3 H₂O", "free_energy_at_25_C_kJ_per_mol": {"ωB97M-V": 69.8, "PBE0-D3(BJ)": 82.2, "r²SCAN-D4": 76.0, "LC-ωPBE-D3(BJ)": 96.4, "CCSD(T)": 81.8, "ωB97M-V in C-PCM": 62.1}, "energy_without_thermal_terms_by_ωB97M-V_kJ_per_mol": 6.4, "centre": "Si3", "centre's_charge": 0.89, "centre's_neighbours": [{"atoms": "Si3–Si4", "group": "SiH₂(Si), which leaves", "length_ang": 4.685, "bond_order": 0, "charge": -0.35}, {"atoms": "Si3–Si2", "group": "SiH₂(Si)", "length_ang": 2.347, "bond_order": 0.97, "charge": 0.17, "angle_from_the_leaving_atom": 65}, {"atoms": "Si3–F6", "group": "F", "length_ang": 1.672, "bond_order": 0.54, "charge": -0.63, "hydrogen_bonds_accepted": 0, "angle_from_the_leaving_atom": 138}, {"atoms": "Si3–H14", "group": "H", "length_ang": 1.477, "bond_order": 0.92, "charge": -0.17, "angle_from_the_leaving_atom": 58}, {"atoms": "Si3–H15", "group": "H", "length_ang": 1.479, "bond_order": 0.92, "charge": -0.16, "angle_from_the_leaving_atom": 120}]}, {"point": "held point 2", "what": "No lower saddle was found for this part, in which Si3–O9 forms. In its place this is the structure relaxed with Si3–O9 held apart, from which DFT falls to the bonded side when it's let go.", "force_left_on_that_bond_eV_per_ang": 0.1, "free_energy_at_25_C_kJ_per_mol": {"ωB97M-V": 69.7, "PBE0-D3(BJ)": 81.9, "r²SCAN-D4": 75.3, "LC-ωPBE-D3(BJ)": 96.9, "CCSD(T)": 80.2, "ωB97M-V in C-PCM": 64.0}, "energy_without_thermal_terms_by_ωB97M-V_kJ_per_mol": 10.4, "note": "By ωB97M-V, with the thermal terms, it lies under a neighbouring minimum, and so is no barrier from that side.", "centre": "Si3", "centre's_charge": 0.91, "centre's_neighbours": [{"atoms": "Si3–Si4", "group": "SiH₂(Si), which leaves", "length_ang": 5.471, "bond_order": 0, "charge": -0.35}, {"atoms": "Si3–Si2", "group": "SiH₂(Si)", "length_ang": 2.351, "bond_order": 0.97, "charge": 0.16, "angle_from_the_leaving_atom": 52}, {"atoms": "Si3–F6", "group": "F", "length_ang": 1.648, "bond_order": 0.59, "charge": -0.61, "hydrogen_bonds_accepted": 0, "angle_from_the_leaving_atom": 146}, {"atoms": "Si3–O9", "group": "OH₂", "length_ang": 3.367, "bond_order": 0.04, "charge": -0.83, "hydrogen_bonds_accepted": 0, "angle_from_the_leaving_atom": 38}, {"atoms": "Si3–H14", "group": "H", "length_ang": 1.483, "bond_order": 0.92, "charge": -0.16, "angle_from_the_leaving_atom": 107}, {"atoms": "Si3–H15", "group": "H", "length_ang": 1.481, "bond_order": 0.92, "charge": -0.16, "angle_from_the_leaving_atom": 71}], "other_imaginary_modes_counted_as_real_per_cm": ["14i"]}, {"point": "intermediate 3", "what": "an intermediate with the bond broken and a new group on the centre", "molecules": "Si₅H₁₂OF⁻ + 2 H₂O", "free_energy_at_25_C_kJ_per_mol": {"ωB97M-V": 67.0, "PBE0-D3(BJ)": 78.2, "r²SCAN-D4": 72.2, "LC-ωPBE-D3(BJ)": 92.7, "CCSD(T)": 81.4, "ωB97M-V in C-PCM": 57.4}, "energy_without_thermal_terms_by_ωB97M-V_kJ_per_mol": -1.1, "centre": "Si3", "centre's_charge": 0.9, "centre's_neighbours": [{"atoms": "Si3–Si4", "group": "SiH₂(Si), which leaves", "length_ang": 4.783, "bond_order": 0, "charge": -0.35}, {"atoms": "Si3–Si2", "group": "SiH₂(Si)", "length_ang": 2.349, "bond_order": 0.97, "charge": 0.16, "angle_from_the_leaving_atom": 63}, {"atoms": "Si3–F6", "group": "F", "length_ang": 1.702, "bond_order": 0.49, "charge": -0.65, "hydrogen_bonds_accepted": 0, "angle_from_the_leaving_atom": 142}, {"atoms": "Si3–O7", "group": "OH₂", "length_ang": 2.233, "bond_order": 0.24, "charge": -0.74, "hydrogen_bonds_accepted": 0, "angle_from_the_leaving_atom": 41}, {"atoms": "Si3–H14", "group": "H", "length_ang": 1.478, "bond_order": 0.91, "charge": -0.18, "angle_from_the_leaving_atom": 69}, {"atoms": "Si3–H15", "group": "H", "length_ang": 1.48, "bond_order": 0.92, "charge": -0.17, "angle_from_the_leaving_atom": 120}]}, {"point": "saddle 2", "what": "Between the two ends of its descents, H21 moves from O7 to Si4.", "unstable_mode_per_cm": "947i", "that_mode_mostly_changes": ["O7–H21", "Si4–H21"], "free_energy_at_25_C_kJ_per_mol": {"ωB97M-V": 80.6, "PBE0-D3(BJ)": 88.3, "r²SCAN-D4": 77.4, "LC-ωPBE-D3(BJ)": 99.0, "CCSD(T)": 95.4, "ωB97M-V in C-PCM": 76.7}, "energy_without_thermal_terms_by_ωB97M-V_kJ_per_mol": 20.9, "centre": "Si3", "centre's_charge": 0.89, "centre's_neighbours": [{"atoms": "Si3–Si4", "group": "SiH₂(Si), which leaves", "length_ang": 4.209, "bond_order": 0, "charge": -0.13}, {"atoms": "Si3–Si2", "group": "SiH₂(Si)", "length_ang": 2.355, "bond_order": 0.95, "charge": 0.14, "angle_from_the_leaving_atom": 70}, {"atoms": "Si3–F6", "group": "F", "length_ang": 1.787, "bond_order": 0.4, "charge": -0.64, "hydrogen_bonds_accepted": 1, "angle_from_the_leaving_atom": 139}, {"atoms": "Si3–O7", "group": "OH₂", "length_ang": 1.953, "bond_order": 0.4, "charge": -0.78, "hydrogen_bonds_accepted": 0, "angle_from_the_leaving_atom": 43}, {"atoms": "Si3–H14", "group": "H", "length_ang": 1.481, "bond_order": 0.91, "charge": -0.19, "angle_from_the_leaving_atom": 69}, {"atoms": "Si3–H15", "group": "H", "length_ang": 1.483, "bond_order": 0.91, "charge": -0.17, "angle_from_the_leaving_atom": 130}], "other_changing_bonds": [{"atoms": "Si4–H21", "length_ang": 1.883, "bond_order": 0.49}, {"atoms": "O7–H21", "length_ang": 1.204, "bond_order": 0.43}]}, {"point": "the products' complex", "molecules": "Si₅H₁₂OF⁻ + 2 H₂O", "free_energy_at_25_C_kJ_per_mol": {"ωB97M-V": -40.6, "PBE0-D3(BJ)": -13.2, "r²SCAN-D4": -28.1, "LC-ωPBE-D3(BJ)": -23.5, "CCSD(T)": -27.5, "ωB97M-V in C-PCM": -42.1}, "energy_without_thermal_terms_by_ωB97M-V_kJ_per_mol": -98.0, "centre": "Si3", "centre's_charge": 0.94, "centre's_neighbours": [{"atoms": "Si3–Si4", "group": "SiH₃(Si), which leaves", "length_ang": 5.184, "bond_order": 0, "charge": 0.39}, {"atoms": "Si3–Si2", "group": "SiH₂(Si)", "length_ang": 2.36, "bond_order": 0.93, "charge": 0.13}, {"atoms": "Si3–F6", "group": "F", "length_ang": 1.86, "bond_order": 0.35, "charge": -0.67, "hydrogen_bonds_accepted": 1}, {"atoms": "Si3–O8", "group": "OH", "length_ang": 1.797, "bond_order": 0.52, "charge": -0.91, "hydrogen_bonds_accepted": 1}, {"atoms": "Si3–H14", "group": "H", "length_ang": 1.492, "bond_order": 0.89, "charge": -0.2}, {"atoms": "Si3–H15", "group": "H", "length_ang": 1.487, "bond_order": 0.9, "charge": -0.2}], "imaginary_modes_counted_as_real_per_cm": ["32i"]}], "barrier": {"at_25_C_kJ_per_mol": {"ωB97M-V": 80.6, "PBE0-D3(BJ)": 88.3, "r²SCAN-D4": 77.4, "LC-ωPBE-D3(BJ)": 99.0, "CCSD(T)": 95.4, "ωB97M-V in C-PCM": 76.7}, "range_over_the_methods_kJ_per_mol": 22.3, "that_range_as_percent_of_ωB97M-V's_barrier": 28, "by_ωB97M-V_it_runs": "from the separate reactants to saddle 2", "its_parts_by_ωB97M-V_kJ_per_mol": {"energy_in_a_vacuum": -67.7, "the_continuum": 88.6, "zero_point_energy": -0.6, "thermal_enthalpy": -2.8, "minus_T_times_entropy": 63.0}, "the_same_rise_by_the_structures'_B3LYP-D4_kJ_per_mol": 102.8}, "rates": [{"celsius": 25, "barrier_by_ωB97M-V_kJ_per_mol": 80.6, "log10_of_the_rate_per_second_with_1_mol_per_L_of_etchant": {"ωB97M-V": -1.3, "PBE0-D3(BJ)": -2.7, "r²SCAN-D4": -0.8, "LC-ωPBE-D3(BJ)": -4.6, "CCSD(T)": -3.9, "ωB97M-V in C-PCM": -0.6}, "log10_of_the_dilute_rate_constant_from_the_separate_reactants_by_ωB97M-V_L_per_mol_s": -1.3}, {"celsius": 80, "barrier_by_ωB97M-V_kJ_per_mol": 91.9, "log10_of_the_rate_per_second_with_1_mol_per_L_of_etchant": {"ωB97M-V": -0.7, "PBE0-D3(BJ)": -1.9, "r²SCAN-D4": -0.3, "LC-ωPBE-D3(BJ)": -3.5, "CCSD(T)": -2.9, "ωB97M-V in C-PCM": -0.1}}], "another_path": {"mechanism": "associative: the centre takes a new group, and the bond breaks afterwards", "points": ["the reactants' complex", "saddle 1", "intermediate 1", "held point 1", "intermediate 2", {"point": "saddle 3", "what": "Between the two ends of its descents, Si3–O8 forms and H25 moves from O8 to Si4.", "unstable_mode_per_cm": "948i", "that_mode_mostly_changes": ["O8–H25", "Si4–H25"], "free_energy_at_25_C_kJ_per_mol": {"ωB97M-V": 82.5, "PBE0-D3(BJ)": 90.2, "r²SCAN-D4": 78.3, "LC-ωPBE-D3(BJ)": 100.7, "CCSD(T)": 96.2, "ωB97M-V in C-PCM": 73.7}, "energy_without_thermal_terms_by_ωB97M-V_kJ_per_mol": 25.4, "centre": "Si3", "centre's_charge": 0.9, "centre's_neighbours": [{"atoms": "Si3–Si4", "group": "SiH₂(Si), which leaves", "length_ang": 4.22, "bond_order": 0, "charge": -0.13}, {"atoms": "Si3–Si2", "group": "SiH₂(Si)", "length_ang": 2.354, "bond_order": 0.95, "charge": 0.15, "angle_from_the_leaving_atom": 69}, {"atoms": "Si3–F6", "group": "F", "length_ang": 1.736, "bond_order": 0.45, "charge": -0.67, "hydrogen_bonds_accepted": 0, "angle_from_the_leaving_atom": 137}, {"atoms": "Si3–O8", "group": "OH₂", "length_ang": 2.043, "bond_order": 0.34, "charge": -0.75, "hydrogen_bonds_accepted": 1, "angle_from_the_leaving_atom": 44}, {"atoms": "Si3–H14", "group": "H", "length_ang": 1.481, "bond_order": 0.9, "charge": -0.19, "angle_from_the_leaving_atom": 66}, {"atoms": "Si3–H15", "group": "H", "length_ang": 1.483, "bond_order": 0.91, "charge": -0.18, "angle_from_the_leaving_atom": 128}], "other_changing_bonds": [{"atoms": "Si4–H25", "length_ang": 1.875, "bond_order": 0.51}, {"atoms": "O8–H25", "length_ang": 1.214, "bond_order": 0.42}]}, "the products' complex"], "barrier_at_25_C_kJ_per_mol": {"ωB97M-V": 82.5, "PBE0-D3(BJ)": 90.2, "r²SCAN-D4": 78.3, "LC-ωPBE-D3(BJ)": 100.7, "CCSD(T)": 96.2, "ωB97M-V in C-PCM": 73.7}}, "net_reaction": {"about": "That bond's reaction with the neutral reagent, between separate molecules in the continuum with no explicit water, each at 1 mol/L but for water, which is pure. Against eight measured equilibria, ωB97M-V's net reactions are 28 kJ/mol (109%) too favourable for the four in which HF replaces a borate's OH, and 6 (47%) off on average for the rest. Against the NBS tables (Wagman et al., J. Phys. Chem. Ref. Data 11, Suppl. 2, 1982), ωB97M-V in SMD hydrates a lone HF 14 kJ/mol (43%) too weakly, and a water 4 kJ/mol (16%) too strongly, which by itself makes the side with HF too high.", "smiles": "F + [SiH2]1[SiH2][SiH2][SiH2][SiH2]1 >> F[SiH2][SiH2][SiH2][SiH2][SiH3]", "free_energy_at_25_C_kJ_per_mol": {"ωB97M-V": -85.5, "PBE0-D3(BJ)": -63.6, "r²SCAN-D4": -79.7, "LC-ωPBE-D3(BJ)": -72.8, "CCSD(T)": -76.9, "ωB97M-V in C-PCM": -85.3}, "energy_without_thermal_terms_by_ωB97M-V_kJ_per_mol": -115.8}, "starts_in_the_search": 9682, "series": ["SiH₂ in a ring of SiH₂, in which what changes is the ring's size", "SiH₂–SiH₂ in the ring SiH₂(SiH₂)₄ with each etchant"], "structures_ang": {"the separate cluster": ["Si -0.407 1.244 -1.464", "Si 0.150 1.816 0.748", "Si 1.301 -0.106 1.468", "Si 0.106 -1.907 0.516", "Si -1.144 -0.985 -1.268", "H 0.828 1.282 -2.296", "H -1.418 2.142 -2.084", "H 0.944 3.068 0.868", "H -1.100 1.974 1.542", "H 1.418 -0.213 2.947", "H 2.675 -0.083 0.892", "H -0.813 -2.508 1.521", "H 1.030 -2.972 0.040", "H -2.588 -0.993 -0.901", "H -0.983 -1.759 -2.528"], "the reactants' complex": ["Si 1.011 -1.816 1.147", "Si 0.658 -1.926 -1.175", "Si 1.375 0.120 -2.086", "Si 1.674 1.633 -0.310", "Si 1.609 0.393 1.686", "F -0.957 0.252 0.112", "O -2.411 1.025 -1.923", "O -1.904 2.194 1.603", "O -2.889 -1.358 0.865", "H -0.198 -2.245 1.900", "H 2.108 -2.751 1.540", "H -0.763 -2.205 -1.506", "H 1.457 -3.043 -1.764", "H 0.400 0.640 -3.085", "H 2.666 -0.073 -2.810", "H 0.647 2.707 -0.329", "H 2.998 2.312 -0.450", "H 2.952 0.412 2.341", "H 0.658 0.986 2.665", "H -1.821 1.098 -2.687", "H -1.825 0.730 -1.176", "H -1.317 2.265 2.369", "H -1.509 1.465 1.055", "H -2.489 -2.037 1.427", "H -2.130 -0.778 0.594"], "saddle 1": ["Si 3.730 0.450 -0.530", "Si 2.668 1.768 1.114", "Si 0.476 0.787 1.419", "Si 0.052 0.715 -0.890", "Si 1.920 -0.381 -1.806", "F -1.432 -0.169 1.724", "O -3.911 -1.487 -1.024", "O -3.673 0.811 0.673", "O -1.737 -2.380 0.399", "H 4.471 -0.698 0.071", "H 4.697 1.184 -1.396", "H 2.638 3.161 0.564", "H 3.539 1.843 2.330", "H -0.155 1.820 2.278", "H 0.949 -0.465 2.067", "H -1.236 0.116 -1.329", "H 0.087 2.118 -1.400", "H 2.080 -0.132 -3.267", "H 1.783 -1.854 -1.620", "H -3.596 -1.283 -1.917", "H -3.127 -1.880 -0.563", "H -3.862 0.096 0.029", "H -2.830 0.512 1.094", "H -1.937 -3.089 1.027", "H -1.593 -1.564 0.955"], "intermediate 1": ["Si 1.101 -2.605 -1.566", "Si -0.421 -2.775 0.226", "Si 0.429 -1.169 1.707", "Si 1.590 0.505 0.537", "Si 1.727 -0.335 -1.669", "F -1.260 -0.122 1.556", "O -1.633 2.486 2.128", "O -1.271 3.321 -0.591", "O -2.034 0.585 -0.925", "H 2.312 -3.424 -1.270", "H 0.557 -3.090 -2.867", "H -1.812 -2.586 -0.279", "H -0.354 -4.156 0.791", "H 1.744 -2.000 1.827", "H 0.154 -1.130 3.170", "H 0.991 1.869 0.499", "H 2.977 0.665 1.064", "H 0.764 0.391 -2.545", "H 3.078 -0.166 -2.279", "H -1.480 1.525 1.981", "H -1.528 2.873 1.236", "H -1.727 4.070 -1.007", "H -0.329 3.460 -0.783", "H -1.776 0.274 -0.028", "H -1.800 1.534 -0.914"], "held point 1": ["Si 1.744 -2.048 -0.853", "Si 1.942 0.190 -0.165", "Si 0.967 1.660 -1.725", "Si -1.823 -0.888 -1.190", "Si -0.481 -2.695 -0.480", "F 2.168 2.668 -2.246", "O -1.597 1.255 1.362", "O -0.809 -0.763 3.140", "O 0.131 3.396 1.768", "H 2.768 -2.869 -0.141", "H 2.094 -2.094 -2.303", "H 3.374 0.603 -0.056", "H 1.327 0.386 1.172", "H 0.488 0.992 -2.958", "H -0.078 2.562 -1.190", "H -3.199 -1.515 -1.015", "H -1.674 -1.105 -2.686", "H -0.655 -4.086 -1.018", "H -0.556 -2.870 1.010", "H -2.523 1.512 1.499", "H -1.599 0.758 0.493", "H -0.649 -1.523 2.559", "H -1.094 -0.048 2.526", "H 0.209 3.876 0.931", "H -0.475 2.646 1.565"], "intermediate 2": ["Si 1.331 -1.835 -2.173", "Si 2.320 0.051 -1.176", "Si 2.003 -0.022 1.148", "Si -1.958 0.011 -1.352", "Si -0.890 -2.096 -1.447", "F 3.172 -1.125 1.608", "O -1.008 1.965 3.169", "O 0.131 1.635 0.694", "O -3.284 1.090 1.735", "H 1.385 -1.657 -3.655", "H 2.195 -3.012 -1.857", "H 1.760 1.296 -1.764", "H 3.791 0.061 -1.428", "H 0.773 -0.679 1.636", "H 2.386 1.171 1.936", "H -1.740 0.405 -2.805", "H -3.400 -0.460 -1.476", "H -0.778 -2.721 -0.090", "H -1.469 -3.186 -2.301", "H -0.515 1.884 2.317", "H -2.551 1.383 2.320", "H -0.638 1.273 3.737", "H 0.406 2.435 0.219", "H -2.835 0.905 0.882", "H -0.588 1.228 0.124"], "held point 2": ["Si -0.577 0.818 2.572", "Si -0.769 1.809 0.453", "Si -2.683 0.981 -0.633", "Si 1.741 -1.792 1.001", "Si -0.190 -1.488 2.333", "F -3.931 1.961 -0.186", "O 2.827 0.063 -1.656", "O 0.697 0.580 -3.305", "O -0.499 -1.366 -1.660", "H -1.824 1.154 3.323", "H 0.548 1.477 3.299", "H 0.433 1.548 -0.379", "H -0.947 3.288 0.541", "H -2.641 1.052 -2.114", "H -3.094 -0.374 -0.201", "H 2.713 -1.200 2.013", "H 1.992 -3.262 1.312", "H -0.240 -2.061 3.720", "H -1.430 -2.013 1.676", "H 1.510 0.467 -2.751", "H 2.452 -0.533 -0.952", "H -0.169 -0.683 -2.286", "H 0.354 1.454 -3.065", "H 0.206 -1.413 -0.977", "H 3.519 -0.469 -2.080"], "intermediate 3": ["Si 2.292 0.211 1.675", "Si 1.530 1.307 -0.262", "Si 1.515 -0.214 -2.052", "Si -1.213 -1.312 1.721", "Si 1.088 -1.785 1.975", "F 3.139 -0.017 -2.524", "O -0.634 -0.605 -1.586", "O -3.225 1.081 0.305", "O -2.251 1.494 -2.206", "H 2.118 1.118 2.848", "H 3.763 -0.006 1.528", "H 2.442 2.442 -0.596", "H 0.183 1.886 -0.012", "H 1.585 -1.658 -1.743", "H 0.888 0.160 -3.339", "H -1.365 -0.543 3.026", "H -1.783 -2.643 2.190", "H 1.593 -2.698 0.899", "H 1.581 -2.408 3.249", "H -1.204 0.161 -1.861", "H -0.882 -0.778 -0.639", "H -4.117 0.701 0.322", "H -2.634 0.338 0.596", "H -1.740 2.319 -2.203", "H -2.672 1.448 -1.310"], "saddle 2": ["Si 1.201 0.605 1.465", "Si 0.385 1.952 -0.288", "Si -0.742 0.685 -1.922", "Si -2.541 0.126 1.842", "Si -0.455 -0.928 2.129", "F 0.793 0.303 -2.753", "O -2.492 0.998 -1.113", "O 2.870 -1.091 -1.784", "O 1.632 -3.254 -0.570", "H 1.562 1.489 2.614", "H 2.465 -0.062 1.036", "H 1.525 2.704 -0.893", "H -0.522 2.966 0.327", "H -1.004 -0.751 -1.669", "H -1.275 1.333 -3.146", "H -2.486 1.191 2.914", "H -3.529 -0.851 2.435", "H -0.348 -2.089 1.188", "H -0.078 -1.485 3.467", "H -2.796 1.921 -1.150", "H -2.598 0.675 0.042", "H 3.260 -0.550 -1.080", "H 2.129 -0.547 -2.135", "H 0.975 -2.869 0.031", "H 2.070 -2.473 -0.987"], "the products' complex": ["Si 0.672 -1.432 -1.418", "Si 1.751 0.580 -0.864", "Si 1.315 1.118 1.392", "Si -2.662 0.469 -1.870", "Si -1.596 -1.343 -0.826", "F 2.872 0.203 1.838", "O 3.283 -2.428 1.701", "O -0.248 1.921 1.017", "O -2.733 1.409 1.883", "H 0.758 -1.735 -2.877", "H 1.308 -2.576 -0.701", "H 1.190 1.606 -1.796", "H 3.195 0.432 -1.212", "H 1.944 2.327 1.998", "H 0.593 0.153 2.264", "H -2.655 0.263 -3.344", "H -4.077 0.597 -1.429", "H -1.726 -1.219 0.652", "H -2.296 -2.596 -1.231", "H 3.107 -1.458 1.731", "H 2.818 -2.734 0.907", "H -1.807 1.577 1.558", "H -0.196 2.671 0.406", "H -2.849 0.451 1.801", "H -1.960 1.745 -1.580"], "saddle 3": ["Si 1.727 -1.658 -2.090", "Si 2.415 0.373 -1.118", "Si 1.808 0.448 1.155", "Si -1.589 0.004 -1.309", "Si -0.508 -2.081 -1.490", "F 3.157 -0.522 1.654", "O -1.521 1.535 2.880", "O 0.148 1.554 0.711", "O -3.419 -0.279 1.965", "H 1.864 -1.565 -3.574", "H 2.647 -2.748 -1.649", "H 1.802 1.484 -1.902", "H 3.895 0.510 -1.262", "H 0.803 -0.511 1.668", "H 2.187 1.608 1.999", "H -1.724 0.436 -2.750", "H -3.020 -0.368 -0.974", "H -0.453 -2.737 -0.147", "H -1.069 -3.117 -2.415", "H -1.900 2.419 3.005", "H -0.906 1.626 2.110", "H -2.756 0.378 2.284", "H 0.335 2.439 0.354", "H -3.340 -0.253 0.998", "H -0.582 1.024 -0.102"]}, "run_times": ["search by a learned potential (OrbMol-v2) plus a model of solvation (25 atoms): 721 s on 32 vCPUs (AMD EPYC).", "convergence of saddles, with the descents to their ends, by B3LYP-D4 in C-PCM water, in PySCF, 5 runs (25 atoms): 331 to 468 s each on 8 vCPUs (AMD EPYC, Intel Xeon).", "relaxation of the lowest candidates by B3LYP-D4 in C-PCM water, in PySCF, 6 runs (17 to 25 atoms): 208 to 471 s each on 8 vCPUs (AMD EPYC).", "vibrations by B3LYP-D4 in C-PCM water, in PySCF, 12 runs (15 to 25 atoms): 135 to 1,039 s each on 16 vCPUs (AMD EPYC, Intel Xeon).", "search by a learned potential (OrbMol-v2) plus a model of solvation, 3 runs (10 to 17 atoms): 31 to 170 s each on 16 vCPUs (AMD EPYC, Intel Xeon).", "relaxation of the lowest candidates by B3LYP-D4 in C-PCM water, in PySCF, 3 runs (2 to 15 atoms): 12 to 149 s each on 4 vCPUs (AMD EPYC, Intel Xeon).", "vibrations by B3LYP-D4 in C-PCM water, in PySCF, 2 runs (2 to 10 atoms): 7 to 75 s each on 4 vCPUs (AMD EPYC, Intel Xeon).", "search by a learned potential (OrbMol-v2) plus a model of solvation (2 atoms): 11 s on 4 vCPUs (AMD EPYC).", "def2-TZVPD single points in PySCF, in four functionals in SMD water, and in ωB97M-V also in C-PCM and a vacuum, 14 runs (2 to 25 atoms): 11 to 868 s each on 4 vCPUs (AMD EPYC, Intel Xeon)."]}